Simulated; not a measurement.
{"formula": "Ba2Pd5Au5", "space_group": "Pmmm", "property": "orbital make-up of the electronic states", "method": {"name": "r²SCAN, with Löwdin's projections of the states", "program": "our DFT code", "known_error": "In our tests on 61 crystals, our DFT code and VASP agreed within 0.05 eV on a centre and 1 point on a share nine times in ten, but another choice of orbitals often changes a share by 10 to 60% of itself, and typically moves a centre by 0.1 eV, or by 0.3 for an early metal's d and 0.7 for a metal's p."}, "notes": ["Our DFT code projects the states on free atoms' orbitals, made orthogonal by Löwdin's method, and our own script averages over energy, so counts and shares are approximate.", "A shell's centre is the mean energy of the middle 80% of its filled states, over all its element's atoms, and its marks are the means around their 10% and 90% points. Its count includes its share of the bonds, so a formally empty shell has one too.", "Energies are from the Fermi level, and states are counted down to −12 eV, or −17 for Ba 5p. A shell may have gaps between its marks, so its centre is a mean and needn't be a level. Weight in a distant band can pull a mark far out, and the centre too.", "Densities of states are of both spins, and are converged to about 5%, except beside narrow peaks and in dips. Those at the Fermi level are averaged over about 0.1 eV, so beside a steep edge they take in its tail.", "The rest of the states lies in shells that aren't named, such as most elements' outer s, or in no orbital, as between the atoms. Most metals' empty p shells aren't projected on, so their neighbours' counts and shares take in part of that weight.", "The empty d shell of Ba is projected on for the shares, and not for the counts.", "The d shell of Ba is wide enough to take in part of the neighbours' states, so its weight at the Fermi level can be too high.", "These states are calculated without spin–orbit coupling, which would split Au 5d and Ba 5p."], "values": {"filled_shells": {"Ba 5p": {"electrons_per_atom": 6.0, "centre_eV": -13.22, "lower_mark_eV": -13.4, "upper_mark_eV": -12.3}, "Pd 4d": {"electrons_per_atom": 9.5, "centre_eV": -2.05, "lower_mark_eV": -4.4, "upper_mark_eV": -0.8}, "Au 5d": {"electrons_per_atom": 9.8, "centre_eV": -4.12, "lower_mark_eV": -5.4, "upper_mark_eV": -2.0}}, "states_at_the_fermi_level_per_eV_per_atom": 0.23, "mean_states_per_eV_per_atom_in_ranges_from_the_fermi_level": {"−1.5 to 0 eV": 1.18, "−0.3 to 0 eV": 0.51, "0 to 0.3 eV": 0.19, "0 to 1.5 eV": 0.26}, "shares_at_the_fermi_level_percent": {"Pd 4d": 46, "Au 5d": 10, "Ba 5d": 7, "the rest": 37}, "states_at_the_fermi_level_per_eV_per_atom_of_its_element": {"Ba 5d": 0.1, "Pd 4d": 0.25, "Au 5d": 0.055}}, "structure": {"cell": {"a": 4.431, "b": 5.692, "c": 9.884}, "sites": [["Ba", "1a", 0, 0, 0], ["Ba", "1g", 0, 0.5, 0.5], ["Pd", "1d", 0.5, 0, 0.5], ["Pd", "4v", 0.5, 0.2484, 0.2498], ["Au", "1f", 0.5, 0.5, 0], ["Au", "2q", 0, 0, 0.3334], ["Au", "2r", 0, 0.5, 0.1736]], "relaxed_in": "r²SCAN", "starting_structure": "a calculated one from the Open Quantum Materials Database"}, "ground_state": {"method": "r²SCAN", "program": "our DFT code", "energy_above_hull_meV_per_atom": 0, "magnetic_order": "none"}, "notes_on_the_results": {"notes": ["Within 1.5 eV of the Fermi level the density of states, per eV and atom and averaged over about 0.1 eV, is highest (2.43) at −1.40 eV. It stays above half of that from −2.98 to −1.02 eV, which reaches beyond those 1.5 eV. Within 1.5 eV of the Fermi level it is lowest (0.19) at +0.15 eV."]}, "run_times": {"this_property": ["Our DFT code, r²SCAN single point with density of states, 2 runs (12 atoms, 192 k-points, 1,260-point k-mesh for the density of states): 38 to 42 s each on 16 vCPUs (AMD EPYC).", "Of these, the runs added for the analysis of the shells (methods run: r²SCAN) used 10 vCPU-minutes.", "Of these, the runs added for the analysis of the Fermi level (methods run: r²SCAN) used 11 vCPU-minutes.", "A calculation may also rest on runs that weren't added for it."]}}